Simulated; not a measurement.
{"formula": "CdP2", "space_group": "Pna2_1", "property": "core-level shift in X-ray photoemission", "of": {"line": "P 2p", "reference": "CoP, in space group 62"}, "method": {"name": "r²SCAN without spin–orbit coupling, with a core electron taken out of one atom in a supercell of 48 atoms, and the valence electrons relaxed (ΔSCF). Our own script subtracts the reference crystal's result", "program": "VASP 6.6.1, with our DFT code and pydefect 0.10.1 for a charged supercell's images", "known_error": "In our tests on 31 lines of mostly covalent crystals with a gap and no oxygen or halogen, it missed the measured shifts by 0.3 eV on average, usually too high, and by about 0.9 in diamond, AlN and ZnS, while in ionic oxides most shifts were about 1 eV too high."}, "notes": ["The hole leaves the supercell charged. The screening part includes a correction of +0.23 eV for its periodic images, with the electrons' permittivity of 8.4 to 9.1 that our DFT code gives in r²SCAN.", "Counted from the valence band's top, as the known error's measurements of such crystals are too, a shift tells as much of that top as of the atom's charge. Counted from the Fermi level, as most spectra are, the line would lie higher by up to that top's real distance from the conduction band. The top is r²SCAN's, whose error differs between kinds of state, so a small shift between two crystals with unlike tops may be the functional's.", "The sites of P are numbered as the structure lists them, and a value without a site is the mean over its atoms.", "A positive shift is a higher binding energy than the reference's. The initial-state part is from the level's depth in the ground state, and the screening part is positive where the hole is screened less well than in the reference. Satellites, vibrations and surfaces are left out.", "The level's depth is from the crystal's own cell, and the screening part from two runs of the supercell with the same settings, with the hole and without. There the hole's atom is a species of its own, and the others may have softer PAW files.", "The reference was calculated at its measured structure.", "The remaining notes are on the crystal's structure and ground state.", "The gap in r²SCAN is typically 20 to 30% too narrow, by our tests."], "values": {"binding_energy_from_the_valence_band_top_eV": 128.47, "binding_energy_shift_eV": -1.03, "initial_state_part_eV": -1.52, "screening_part_eV": 0.49, "binding_energy_from_the_valence_band_top_by_site_eV": {"P1": 128.41, "P2": 128.54}, "binding_energy_shift_by_site_eV": {"P1": -1.09, "P2": -0.96}, "initial_state_part_by_site_eV": {"P1": -1.59, "P2": -1.46}, "screening_part_by_site_eV": {"P1": 0.49, "P2": 0.5}, "counted_from": "the valence band's top", "reference_counted_from": "the Fermi level"}, "structure": {"cell": {"a": 9.931, "b": 5.434, "c": 5.202}, "sites": [["Cd", "4a", 0.1522, 0.1009, 0], ["P", "4a", 0.0065, 0.726, 0.1489], ["P", "4a", 0.12, 0.4409, 0.3456]], "relaxed_in": "r²SCAN", "starting_structure": "a measured one from the Crystallography Open Database"}, "ground_state": {"method": "r²SCAN", "program": "our DFT code", "energy_above_hull_meV_per_atom": 0, "magnetic_order": "none"}, "run_times": {"this_property": ["Our DFT code, r²SCAN DFPT permittivity and Born charges with their ground state (12 atoms, 64 k-points, 64-point k-mesh for the density and further k-points of its own for the field's response): 42 s on 16 vCPUs (AMD EPYC).", "pydefect, image-charge correction: 2 s on 4 vCPUs (AMD EPYC).", "Its runs, timed or not, include those on its reference."]}}